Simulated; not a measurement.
{"formula": "NaTl2InBr4", "space_group": "P2/m", "property": "band gap", "method": {"name": "HSE06, without phonons or spin–orbit coupling, but for the values that name the coupling", "program": "dft", "known_error": "In our tests on 150 semiconductors to which it gave 1 to 4 eV, HSE06 missed the measured gap by 0.3 eV on average, and was up to about 1 eV too narrow in ionic ones."}, "notes": ["The change that spin–orbit coupling makes to the gap is from HSE06 made self-consistent with it.", "In our tests on five halides of Tl or Pb, HSE06's gap with the coupling was 0.4 to 1.0 eV narrower than the measured one.", "Coordinates of k are in the reciprocal axes of the conventional cell."], "values": {"band_gap_eV": 1.92, "gap_type": "indirect", "valence_top_at": "Γ", "conduction_bottom_at": "zone-boundary point k = (0.5, 0.5, −0.5)", "least_direct_gap_eV": 1.98, "least_direct_gap_at": "Γ", "band_gap_with_spin_orbit_eV": 1.78, "least_direct_gap_with_spin_orbit_eV": 1.84}, "structure": {"cell": {"a": 7.893, "b": 4.485, "c": 7.942, "beta": 108.67}, "sites": [["Na", "1a", 0, 0, 0], ["Tl", "1e", 0.5, 0.5, 0], ["Tl", "1g", 0.5, 0, 0.5], ["In", "1f", 0, 0.5, 0.5], ["Br", "2m", 0.2343, 0, 0.7617], ["Br", "2n", 0.2263, 0.5, 0.2282]], "relaxed_in": "r²SCAN+rVV10", "starting_structure": "a calculated one from the Alexandria database"}, "ground_state": {"method": "r²SCAN+rVV10", "program": "dft", "energy_above_hull_meV_per_atom": 53, "band_gap_eV": 1.54, "band_gap_with_spin_orbit_eV": 1.4, "magnetic_order": "none"}, "run_times": {"this_property": ["HSE06 single point with band energies, 2 runs (8 atoms): 11 s (18 k-points, bands at 1 k-point) and 18 s (45 k-points, bands at 3 k-points) on 16 vCPUs (Intel Xeon).", "HSE06+SOC single point with band energies (8 atoms, 18 k-points, bands at 1 k-point): 51 s on 16 vCPUs (Intel Xeon).", "Together these used 21 vCPU-minutes."]}}